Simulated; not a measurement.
{"formula": "RbP3O8", "space_group": "P-3", "property": "Bader charges", "method": {"name": "r²SCAN, with Bader's analysis of the density", "program": "our DFT code", "known_error": "In our tests on over 100 crystals, our DFT code's and VASP's mean charges of an element differed by 0.01 e in the median, and by about 0.3 e at most, in perchlorates, where our DFT code's match a calculation with all the electrons."}, "notes": ["A Bader charge is not an oxidation state: in a salt it's usually smaller, and in an alloy it also counts how the atoms share the space.", "Our own script averages the atoms' charges, and gives any maximum of the density on a bond between two like atoms of a non-metal or metalloid to those atoms.", "The remaining notes are on the crystal's structure and ground state.", "The gap in r²SCAN is typically 20 to 30% too narrow, by our tests."], "structure": {"cell": {"a": 4.534, "c": 8.762}, "sites": [["Rb", "1a", 0, 0, 0], ["P", "1b", 0, 0, 0.5], ["P", "2d", "1/3", "2/3", 0.3222], ["O", "2d", "1/3", "2/3", 0.1536], ["O", "6g", 0.0449, 0.3216, 0.3866]], "relaxed_in": "r²SCAN", "starting_structure": "a calculated one from the Open Quantum Materials Database"}, "values": {"mean_charges_e": {"Rb": 0.91, "P": 3.89, "O": -1.57}, "mean_basin_volumes_Å3": {"Rb": 27.1, "P": 2.7, "O": 14.5}}, "ground_state": {"method": "r²SCAN", "program": "our DFT code", "energy_above_hull_meV_per_atom": 0, "magnetic_order": "none"}, "notes_on_the_results": {"notes": ["The basins leave out 3% of the cell, where the density is under 0.001 electrons per bohr³."]}, "run_times": {"this_property": ["Our DFT code, r²SCAN single point with Bader charges (12 atoms, 294 k-points): 20 s on 4 vCPUs (AMD EPYC)."]}}